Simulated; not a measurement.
{"formula": "LaCu3Al2", "space_group": "Cmmm", "property": "orbital make-up of the electronic states", "method": {"name": "r²SCAN, with Löwdin's projections of the states", "program": "our DFT code", "known_error": "In our tests on 61 crystals, our DFT code and VASP agreed within 0.05 eV on a centre and 1 point on a share nine times in ten, but another choice of orbitals often changes a share by 10 to 60% of itself, and typically moves a centre by 0.1 eV, or by 0.3 for an early metal's d and 0.7 for a metal's p."}, "notes": ["Our DFT code projects the states on free atoms' orbitals, made orthogonal by Löwdin's method, and our own script averages over energy, so counts and shares are approximate.", "A shell's centre is the mean energy of the middle 80% of its filled states, over all its element's atoms, and its marks are the means around their 10% and 90% points. Its count includes its share of the bonds, so a formally empty shell has one too.", "Energies are from the Fermi level, and states are counted down to −12 eV, or −17 for La 5d and Al 3p. A shell may have gaps between its marks, so its centre is a mean and needn't be a level. Weight in a distant band can pull a mark far out, and the centre too.", "Densities of states are of both spins, and are converged to about 5%, except beside narrow peaks and in dips. Those at the Fermi level are averaged over about 0.1 eV, so beside a steep edge they take in its tail.", "The rest of the states lies in shells that aren't named, such as most elements' outer s, or in no orbital, as between the atoms. Most metals' empty p shells aren't projected on, so their neighbours' counts and shares take in part of that weight.", "The d shell of La is wide enough to take in part of the neighbours' states, so its weight in the filled states and at the Fermi level can be too high.", "The f shell of La is empty in the free atom, so its count is mixed in from other states, and its weight in the filled states and at the Fermi level depends much on the projection."], "values": {"filled_shells": {"La 5d": {"electrons_per_atom": 2.5, "centre_eV": -2.27, "lower_mark_eV": -5.9, "upper_mark_eV": -0.3}, "La 4f": {"electrons_per_atom": 0.2, "centre_eV": -1.95, "lower_mark_eV": -4.4, "upper_mark_eV": -0.2}, "Cu 3d": {"electrons_per_atom": 9.7, "centre_eV": -3.25, "lower_mark_eV": -4.1, "upper_mark_eV": -2.3}, "Al 3p": {"electrons_per_atom": 2.5, "centre_eV": -3.05, "lower_mark_eV": -7.3, "upper_mark_eV": -0.4}}, "states_at_the_fermi_level_per_eV_per_atom": 0.42, "mean_states_per_eV_per_atom_in_ranges_from_the_fermi_level": {"−1.5 to 0 eV": 0.53, "−0.3 to 0 eV": 0.46, "0 to 0.3 eV": 0.39, "0 to 1.5 eV": 0.31}, "shares_at_the_fermi_level_percent": {"Al 3p": 37, "La 5d": 29, "Cu 3d": 12, "La 4f": 4, "the rest": 19}, "states_at_the_fermi_level_per_eV_per_atom_of_its_element": {"La 5d": 0.72, "La 4f": 0.09, "Cu 3d": 0.098, "Al 3p": 0.46}}, "structure": {"cell": {"a": 5.366, "b": 9.006, "c": 4.184}, "sites": [["La", "2a", 0, 0, 0], ["Cu", "2c", 0.5, 0, 0.5], ["Cu", "4i", 0, 0.3376, 0], ["Al", "4f", 0.25, 0.25, 0.5]], "relaxed_in": "r²SCAN", "starting_structure": "a calculated one from the Materials Project"}, "ground_state": {"method": "r²SCAN", "program": "our DFT code", "energy_above_hull_meV_per_atom": 0, "magnetic_order": "none"}, "notes_on_the_results": {"notes": ["Within 1.5 eV of the Fermi level the density of states, per eV and atom and averaged over about 0.1 eV, is highest (0.66) at −1.10 eV. Within 1.5 eV of the Fermi level it is lowest (0.22) at +1.00 eV."]}, "run_times": {"this_property": ["Our DFT code, r²SCAN single point with density of states (6 atoms, 576 k-points, 3,136-point k-mesh for the density of states): 18 s on 16 vCPUs (AMD EPYC)."]}}